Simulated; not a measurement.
{"formula": "CaCu9In2", "space_group": "R-3m", "property": "relaxed structure and formation energy", "method": {"name": "r²SCAN", "program": "dft", "known_error": "On alloys and other crystals with few anions or none in our tests, it missed measured formation enthalpies by 0.05 eV per atom and volumes by 1.5% on average. Its competing phases and elements may have used any of our builds. Put on one zero, their energies agreed within 0.13 meV per atom in nine of ten, but about one magnetic run in fifty ended in another state."}, "notes": ["A learned potential took the relaxation's first steps, and DFT finished it. No distortion of lower symmetry was looked for, except any that an order of spins or orbitals brings, so the crystal may be unstable against one.", "The hull is built from a list of measured and predicted phases of these elements, in the same method. Most of those were relaxed by a learned potential and then loosely by DFT, which in a few left the potential's cell as it was.", "In our tests the cohesive energies of 22 transition metals missed by 0.4 eV per atom on average, and a compound carries its elements' errors in proportion.", "The states at the Fermi level are averaged over about 0.1 eV.", "A label such as Cu1 counts that element's sites, in the structure's order.", "The formation energy is relative to fcc Ca, fcc Cu and tetragonal In."], "values": {"formation_energy_eV_per_atom": -0.097, "energy_above_hull_meV_per_atom": 51, "cohesive_energy_eV_per_atom": 3.59, "band_gap_eV": 0.0, "states_at_fermi_level_per_eV_per_atom": 0.3, "unenhanced_sommerfeld_coefficient_mJ_per_K2_per_mol_of_atoms": 0.71, "density_g_per_cm3": 7.99, "volume_Å3_per_atom": 14.58, "magnetic_order": "none", "dimensions_of_bonding": 3, "is_polar": false, "nearest_neighbours_Å": {"Cu–Cu": 2.46, "Cu–In": 2.85, "Ca–Cu": 2.9}, "neighbours": {"Ca": "18 Cu (6 at 2.90 and 12 at 3.23 Å) and 2 In at 3.37 Å", "Cu1": "6 Cu at 2.46 Å and 6 In at 2.97 Å [icosahedron]", "Cu2": "9 Cu (6 at 2.49 and 3 at 2.90 Å) and 3 Ca at 2.90 Å", "Cu3": "7 Cu (1 at 2.46, 4 at 2.49 and 2 at 2.54 Å), 3 In (2 at 2.85 and 1 at 2.97 Å) and 2 Ca at 3.23 Å [icosahedron]", "In": "12 Cu (6 at 2.85 and 6 at 2.97 Å), 3 In at 3.16 Å and 1 Ca at 3.37 Å"}, "lowest_mixture_of_other_formulas": [{"formula": "Cu", "share_of_atoms": 0.75}, {"formula": "CaIn2", "space_group": "P6_3/mmc", "share_of_atoms": 0.25, "formation_energy_eV_per_atom": -0.594, "structure_is_from": "the Materials Project"}], "energy_above_that_mixture_meV_per_atom": 51}, "structure": {"cell": {"a": 5.029, "c": 23.969}, "sites": [["Ca", "3a", 0, 0, 0], ["Cu", "3b", 0, 0, 0.5], ["Cu", "6c", 0, 0, 0.3337], ["Cu", "18h", 0.1649, 0.8351, 0.249], ["In", "6c", 0, 0, 0.1406]], "relaxed_in": "r²SCAN", "before_relaxation": {"source": "a calculated one from the Alexandria database", "space_group": "R-3m", "cell": {"a": 5.084, "c": 24.407}, "sites": [["Ca", "3a", 0, 0, 0], ["Cu", "3b", 0, 0, 0.5], ["Cu", "6c", 0, 0, 0.3336], ["Cu", "18h", 0.165, 0.835, 0.2492], ["In", "6c", 0, 0, 0.1402]]}}, "notes_on_the_results": {"notes": ["Another structure of this formula, one from Alexandria in space group P4/mbm, lies 17 meV per atom below the crystal. That structure has a formation energy of −0.114 eV per atom and 14.6 Å³ per atom, and is listed with 24 atoms in its primitive cell. On its own mesh of k-points, that structure's gap is zero in r²SCAN.", "No lower state came from starting with parallel spins."]}, "run_times": {"relaxation_and_ground_state": ["The learned potential PET-MAD, first guess at the structure, which DFT may not use (12 atoms): 11 s on 4 vCPUs (Intel Xeon).", "r²SCAN single point, 5 runs (12 atoms): from 12 s (64 k-points, spin-polarised) to 29 s (500 k-points) on 4 vCPUs (AMD EPYC), summing to 1.7 min.", "r²SCAN relaxation, 2 runs (12 atoms, 5 steps): 8 s (256 k-points) and 13 s (500 k-points) on 16 vCPUs (AMD EPYC).", "r²SCAN single point with band energies (12 atoms, 256 k-points, bands at 150 k-points): 14 s on 16 vCPUs (AMD EPYC).", "Together these used 17 vCPU-minutes."]}}